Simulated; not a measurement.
{"formula": "Y3Fe5O12", "space_group": "Ia-3d", "property": "electric field gradients and quadrupole couplings", "method": {"name": "r²SCAN+U (U = 2.5 eV on Fe)", "program": "dft", "known_error": "In our tests on 74 crystals, none a known magnet or with a U, 83 quadrupole couplings lay typically 10% from the measured ones, but small ones can be far off, and in four salts with nearly degenerate d orbitals Fe's Mössbauer splittings were mostly 1.6 to 3 times too large."}, "notes": ["The gradients are for atoms at rest. Vzz is the tensor's principal value of largest size. A coupling is the size of eQVzz/h, for the isotope's tabulated quadrupole moment Q (Stone, IAEA, INDC(NDS)-0833, 2021). A site's number counts its element's sites in the structure's order.", "The gradients are those of the magnetic state, whose order, uneven filling of the orbitals or slight distortion can give a site a gradient or an asymmetry that the structure's symmetry forbids. Where it makes a site's atoms differ, the largest is given. An NQR line leaves out the hyperfine field of that order, which would split it.", "The remaining notes are on the crystal's structure and ground state.", "In our tests on oxides, the gap in r²SCAN with a U missed measured ones by 0.5 eV on average, and was about as often too wide as too narrow.", "r²SCAN+U can choose the wrong magnetic order, or give one to a crystal that really has none."], "values": {"sites": {"Y": {"Vzz_1e21_V_per_m2": 4.03, "asymmetry": 0.57}, "Fe1": {"Vzz_1e21_V_per_m2": -2.54, "asymmetry": 0.0}, "Fe2": {"Vzz_1e21_V_per_m2": -5.27, "asymmetry": 0.0}, "O": {"Vzz_1e21_V_per_m2": 3.03, "asymmetry": 0.72, "Vzz_axis": "at 27° to its shortest bond (to Fe)", "isotope": "17O", "quadrupole_coupling_size_MHz": 1.88, "highest_NQR_line_MHz": 0.52}}}, "structure": {"cell": {"a": 12.393}, "sites": [["Y", "24c", 0.125, 0, 0.25], ["Fe", "16a", 0, 0, 0], ["Fe", "24d", 0.375, 0, 0.25], ["O", "96h", 0.0268, 0.0569, 0.6507]], "relaxed_in": "r²SCAN+U (U = 2.5 eV on Fe)", "starting_structure": "a measured one from the Crystallography Open Database"}, "ground_state": {"method": "r²SCAN+U", "program": "dft", "energy_above_hull_meV_per_atom": 0, "magnetic_order": "ferrimagnetic"}, "notes_on_the_results": {"notes": ["By Löwdin's projections, O's p orbital along the axis of Vzz holds 1.67 electrons, and the two across it 1.73 each on average. These counts move charge from anions to cations, so they compare only between sites with like neighbours, and to about 0.03 electron. In our tests an imbalance of under 0.2 electron followed the gradient poorly."]}, "run_times": {"this_property": ["r²SCAN+U single point with electric field gradients (80 atoms, 4×4×4 k-mesh, spin-polarised): 1.7 min on 16 vCPUs (AMD EPYC).", "r²SCAN+U single point (80 atoms, 4×4×4 k-mesh, spin-polarised): 2.6 min on 16 vCPUs (AMD EPYC).", "Together these used 69 vCPU-minutes."]}}